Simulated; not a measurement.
{"formula": "Cu3InTiSe4", "space_group": "P2_1/m", "property": "band gap", "method": {"name": "HSE06, without phonons or spin–orbit coupling, but for the values that name the coupling", "program": "dft", "known_error": "In our tests on nine compounds of Cu with an early transition metal, HSE06 was usually too wide, by 0.3 eV on average, and in two such oxides of Ag it was within 0.25."}, "notes": ["HSE06's band edges were sought on its k-mesh, at points where the ground state's bands lie at or near their edges, and where its own levels pointed to a narrower gap. So a place that symmetry doesn't fix is usually taken from those bands, and is only rough.", "Coordinates of k are in the reciprocal axes of the conventional cell."], "caution": "The crystal's structure or ground state is in some doubt; see the notes after the results.", "structure": {"cell": {"a": 5.744, "b": 7.668, "c": 9.911, "beta": 108.41}, "sites": [["Cu", "2e", 0.1417, 0.25, 0.2961], ["Cu", "4f", 0.2781, 0.01, 0.4969], ["In", "2e", 0.0981, 0.25, 0.8882], ["Ti", "2e", 0.6359, 0.25, 0.2829], ["Se", "2e", 0.7827, 0.25, 0.0868], ["Se", "2e", 0.9807, 0.25, 0.507], ["Se", "4f", 0.3894, 0.5075, 0.2786]], "relaxed_in": "r²SCAN", "starting_structure": "a calculated one from the Open Quantum Materials Database"}, "values": {"band_gap_eV": 1.84, "gap_type": "indirect", "valence_top_at": "near k = (0.41, 0, −0.67)", "conduction_bottom_at": "near k = (0, 0.3, 0.48)", "least_direct_gap_eV": 2.18, "least_direct_gap_at": "near k = (0.41, 0, 0.22)", "band_gap_with_spin_orbit_eV": 1.83}, "ground_state": {"method": "r²SCAN", "program": "dft", "energy_above_hull_meV_per_atom": 105, "band_gap_eV": 1.11, "magnetic_order": "none"}, "notes_on_the_results": {"notes": ["The gap with spin–orbit coupling is HSE06's, less the 0.01 eV that the coupling takes from the gap in r²SCAN on this structure.", "The remaining notes are on the crystal's structure and ground state.", "The crystal's relaxation moved far from the starting structure."]}, "run_times": {"this_property": ["HSE06 single point with band energies (18 atoms, 40 k-points, bands at 8 k-points): 44 s on 32 vCPUs (Intel Xeon).", "r²SCAN+SOC single point with band energies (18 atoms, 24 k-points, with a search for the band edges over many further k-points): 27 s on 16 vCPUs (Intel Xeon).", "Together these used 31 vCPU-minutes.", "Of these, the runs added for a study of the band edges with spin–orbit coupling (methods run: r²SCAN+SOC) used 7.2 vCPU-minutes.", "A calculation may also rest on runs that weren't added for it."]}}